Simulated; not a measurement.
{"material": "amorphous Si₃₆Ge₂₄Te₄₀", "family": "infrared chalcogenide glasses", "design": {"base": "Ge", "second": "Si", "second_percent": 36, "third": "Te", "third_percent": 40, "fourth": null, "fourth_percent": 0}, "nominal_atomic_percent": {"Ge": 24.0, "Si": 36.0, "Te": 40.0}, "method": "One cell of this glass, which learned potentials quenched from the melt and DFT then relaxed. One cell's values scatter about the glass's. The melts were cooled under a load, which was chosen to bring six trial glasses near their measured densities. So fast a quench leaves more disorder than a real glass has, and the composition may really crystallise or unmix. VASP then calculated the cells in r²SCAN+rVV10 at one k-point, without spin. A learned potential proposes how the ions follow a strain or a field, and directions in which it slides are pinned. That can leave one cell's modulus a fifth too high. The moduli are Voigt's averages, an upper bound. Neighbours are counted within 0.4 Å of the sum of their covalent radii but not across four-membered rings, and their means are over the atoms. The mean bond length averages each kind of bond's median. The formation energy is from the elements' crystals and molecules, with no correction. The electrons' responses are plain r²SCAN's. The spectrum is of independent electrons on a finer mesh, with the empty bands raised by HSE06's shift. Tauc's line is fitted where α is 100,000 to 400,000 per cm. The index is at 1550 nm, from that spectrum alone. The index leaves out the defects' absorption, below the Tauc gap or under 0.25 eV in r²SCAN. A nearly gapless cell's index can be a fifth from the others'.", "check_against_measurements": {"summary": "Against measurements on chalcogenide films and glasses, this method's mean error, and its root-mean-square error in a change, were: density 3% low and 4% (32 cases, and 1 with no value); Young's modulus 14% low and 20% (32 cases); index 7% high and 11% (18 cases); dielectric constant κ 4% high and 24% (8 cases, and 2 with no value); Tauc gap 22% low and 29% (27 cases). Over amorphous materials of all sorts, they were 1% high and 2% for 50 bond lengths, and 1% high and 13% for 53 coordination numbers. Between like materials the Tauc gap did no better than predicting no change. There were too few cases to judge dielectric constant κ. No formation energy or thermal conductivity was compared.", "properties": {"density": {"bar": "met", "least_change_taken_as_resolved": "10%"}, "Young's modulus": {"bar": "missed, with an error in a change of 20%, against a bar of 13% and 44% for predicting no change", "least_change_taken_as_resolved": "22%"}, "refractive index": {"bar": "missed, with an error in a change of 11%, against a bar of 3.5% and 22% for predicting no change", "least_change_taken_as_resolved": "13%"}, "mean bond length": {"bar": "missed, with an error in a change of 2.7% among films, against a bar of 2% and 22% for predicting no change", "least_change_taken_as_resolved": "4%"}, "mean coordination number": {"bar": "missed, with an error in a change of 13% (15% among films), against a bar of 10% and 69% for predicting no change", "least_change_taken_as_resolved": "17%"}}, "failed": {"Tauc gap, between like materials": "an error in a change of 29%, against a bar of 9% and 24% for predicting no change"}}, "atoms_in_the_cell": {"Ge": 24, "Si": 36, "Te": 40}, "density_g_per_cm3": 4.611, "youngs_modulus_gpa": 41.299, "mean_coordination": 3.2, "mean_bond_length_angstrom": 2.517, "formation_energy_ev_per_atom": 0.096, "bulk_modulus_gpa": 29.661, "shear_modulus_gpa": 16.286, "failures": [], "structure_from_the_learned_potential": {"cubic_cell_side_angstrom": 14.155, "positions_angstrom": {"Ge": [[11.108, 8.896, 11.407], [7.085, 7.798, 10.477], [4.113, 9.926, 4.692], [8.716, 4.037, 4.236], [4.84, 11.753, 6.234], [5.331, 4.283, 11.119], [12.951, 4.775, 1.129], [9.681, 10.19, 7.839], [11.017, 1.399, 2.991], [0.744, 5.092, 2.846], [3.653, 2.232, 0.064], [12.489, 5.341, 12.395], [7.016, 7.554, 13.164], [5.933, 11.481, 1.312], [5.293, 1.24, 6.527], [7.4, 12.867, 9.03], [11.052, 6.553, 10.622], [4.033, 10.863, 9.877], [1.986, 10.602, 3.56], [13.224, 4.184, 8.577], [7.14, 3.853, 0.835], [7.396, 9.252, 8.419], [8.719, 6.101, 9.766], [8.071, 12.871, 11.523]], "Si": [[7.68, 4.049, 10.34], [7.479, 7.848, 1.504], [4.748, 0.803, 10.392], [12.917, 3.359, 10.985], [13.423, 1.473, 5.958], [10.841, 14.006, 8.346], [10.822, 6.702, 6.748], [5.881, 11.133, 8.318], [9.774, 10.677, 0.381], [9.03, 3.11, 11.956], [10.89, 2.212, 10.745], [13.218, 2.417, 0.545], [5.251, 2.13, 12.266], [10.338, 2.142, 8.413], [0.073, 5.757, 5.108], [1.568, 8.299, 0.466], [1.477, 2.349, 5.734], [0.741, 7.916, 5.77], [9.202, 12.528, 7.51], [2.977, 1.017, 7.034], [13.473, 0.234, 3.942], [11.915, 3.119, 6.828], [12.727, 9.633, 13.041], [12.33, 6.494, 8.555], [0.433, 1.413, 2.164], [1.788, 2.953, 3.373], [2.754, 12.845, 6.765], [8.625, 6.065, 7.364], [6.417, 0.854, 8.636], [0.149, 2.388, 12.631], [1.778, 8.217, 12.235], [6.006, 13.524, 5.141], [8.025, 2.611, 8.483], [7.84, 3.989, 6.584], [11.964, 5.11, 5.478], [3.828, 8.749, 11.174]], "Te": [[4.198, 2.959, 2.56], [10.696, 9.009, 5.718], [9.39, 4.826, 13.788], [2.111, 10.741, 0.993], [8.517, 13.13, 5.165], [4.712, 12.728, 11.656], [10.889, 13.755, 10.916], [5.33, 5.467, 13.49], [0.194, 8.013, 8.222], [13.854, 9.729, 4.407], [1.721, 13.17, 4.378], [8.849, 9.927, 12.268], [11.559, 12.882, 3.65], [11.113, 1.116, 0.343], [2.167, 0.04, 0.68], [5.181, 13.585, 2.781], [6.972, 5.711, 2.908], [8.307, 1.83, 2.979], [6.977, 7.686, 6.379], [1.392, 4.572, 7.059], [7.572, 1.222, 12.955], [2.59, 1.732, 9.422], [1.768, 11.534, 8.664], [0.572, 6.269, 11.18], [11.689, 10.493, 9.471], [0.585, 10.392, 11.764], [10.999, 5.033, 3.131], [3.288, 7.889, 6.086], [11.99, 11.746, 14.114], [9.895, 8.579, 1.812], [5.384, 3.835, 6.018], [4.664, 6.935, 9.652], [5.091, 9.386, 13.257], [8.411, 12.522, 1.262], [2.054, 3.982, 13.142], [2.667, 6.821, 2.182], [13.318, 13.852, 7.781], [13.24, 7.987, 0.711], [6.357, 9.597, 3.223], [0.942, 0.007, 12.351]]}}, "structure_relaxed_by_dft": {"cubic_cell_side_angstrom": 14.145, "positions_angstrom": {"Ge": [[11.203, 8.842, 11.438], [7.217, 7.815, 10.497], [4.156, 9.915, 4.736], [8.667, 3.969, 4.231], [4.833, 11.768, 6.24], [5.198, 4.259, 11.177], [12.089, 4.999, 0.336], [9.691, 10.233, 7.88], [10.766, 1.057, 2.603], [0.776, 5.369, 2.855], [3.629, 1.977, 0.132], [12.547, 5.284, 12.027], [7.191, 7.712, 13.15], [5.965, 11.249, 1.537], [5.211, 1.286, 6.51], [7.304, 12.879, 9.054], [11.063, 6.574, 10.531], [3.973, 10.829, 9.783], [2.086, 10.615, 3.526], [13.306, 4.241, 8.576], [6.811, 3.988, 0.726], [7.443, 9.243, 8.448], [8.747, 6.022, 9.778], [7.473, 12.647, 11.611]], "Si": [[7.602, 4.011, 10.375], [7.337, 7.893, 1.722], [4.745, 0.914, 10.416], [13.031, 3.271, 10.812], [13.296, 1.612, 5.893], [10.825, 14.033, 8.315], [10.92, 6.766, 6.738], [5.875, 11.087, 8.291], [9.804, 10.472, 0.488], [9.045, 2.986, 11.87], [10.937, 2.191, 10.661], [13.082, 2.692, 0.278], [5.34, 2.111, 12.421], [10.303, 2.181, 8.369], [0.2, 5.776, 5.19], [1.813, 8.232, 0.532], [1.408, 2.375, 5.701], [0.774, 7.931, 5.908], [9.151, 12.559, 7.561], [2.886, 1.019, 7.019], [12.875, 0.952, 3.677], [11.917, 3.236, 6.897], [12.84, 9.358, 13.15], [12.423, 6.563, 8.556], [0.251, 1.818, 2.055], [1.734, 3.156, 3.377], [2.732, 12.842, 6.718], [8.76, 6.001, 7.374], [6.356, 0.885, 8.616], [0.251, 2.39, 12.518], [1.924, 8.168, 12.272], [5.996, 13.552, 5.136], [7.982, 2.603, 8.494], [7.842, 3.97, 6.585], [12.04, 5.164, 5.49], [3.903, 8.759, 11.138]], "Te": [[4.152, 2.82, 2.595], [10.656, 9.063, 5.711], [9.311, 4.737, 13.679], [2.098, 10.745, 0.94], [8.53, 13.263, 5.223], [4.612, 12.757, 11.583], [10.932, 13.767, 10.844], [5.278, 5.699, 13.451], [0.234, 8.152, 8.35], [13.961, 9.637, 4.354], [1.592, 13.062, 4.467], [9.004, 9.982, 12.251], [11.674, 12.898, 3.628], [11.321, 0.884, 0.077], [1.761, 0.036, 0.883], [5.173, 13.498, 2.747], [6.872, 5.635, 2.964], [8.279, 1.791, 2.82], [7.041, 7.595, 6.46], [1.461, 4.526, 7.16], [7.645, 1.029, 12.904], [2.542, 1.746, 9.438], [1.713, 11.59, 8.677], [0.805, 6.154, 11.192], [11.735, 10.538, 9.51], [0.626, 10.288, 11.83], [10.94, 4.862, 3.259], [3.331, 7.935, 6.211], [12.139, 11.383, 0.278], [9.877, 8.369, 1.892], [5.341, 3.918, 6.132], [4.806, 6.96, 9.637], [5.249, 9.597, 13.094], [8.418, 12.362, 1.275], [2.163, 3.899, 13.262], [2.966, 6.906, 2.331], [13.22, 13.806, 7.495], [13.494, 7.607, 0.767], [6.631, 9.694, 3.692], [0.92, 14.099, 12.335]]}}, "run_times": ["melt and quench on a learned NEP in LAMMPS, and an anneal on PET-MAD-S 1.6, 6 runs (100 atoms): 1,152 to 1,180 s each on 4 vCPUs (AMD EPYC).", "r²SCAN+rVV10 relaxation in VASP, 6 runs (100 atoms): 266 to 779 s each on 16 vCPUs (AMD EPYC, Intel Xeon).", "r²SCAN response to a field in VASP, 3 runs (100 atoms): 1,437 to 2,373 s each on 16 vCPUs (AMD EPYC, Intel Xeon).", "r²SCAN+rVV10 force constants in VASP, 3 runs (100 atoms): 366 to 921 s each on 16 vCPUs (AMD EPYC, Intel Xeon).", "r²SCAN+rVV10 elastic constants in VASP, 6 runs (100 atoms): 495 to 1,249 s each on 16 vCPUs (AMD EPYC, Intel Xeon).", "HSE06 levels in VASP, 4 runs (100 atoms): 108 to 176 s each on 16 vCPUs (AMD EPYC, Intel Xeon).", "r²SCAN optical spectrum in VASP, 4 runs (100 atoms): 366 to 529 s each on 16 vCPUs (AMD EPYC).", "r²SCAN response to a field in VASP, with no result: 63 s on 16 vCPUs (Intel Xeon)."]}